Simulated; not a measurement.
{"formula": "Y4GaSiN", "space_group": "Cmcm", "property": "Bader charges", "method": {"name": "r²SCAN, with Bader's analysis of the density", "program": "our DFT code", "known_error": "In our tests on over 100 crystals, our DFT code's and VASP's mean charges of an element differed by 0.01 e in the median, and by about 0.3 e at most, in perchlorates, where our DFT code's match a calculation with all the electrons."}, "notes": ["Sites are numbered by element in the order of the structure's list, and are given only where an element's atoms differ by 0.05 e or more.", "A Bader charge is not an oxidation state: in a salt it's usually smaller, and in an alloy it also counts how the atoms share the space.", "Our own script averages the atoms' charges, and gives any maximum of the density on a bond between two like atoms of a non-metal or metalloid to those atoms.", "Electrons between the atoms, as in an electride, count as an atom's unless the density has a maximum there."], "caution": "The crystal's structure or ground state is in some doubt; see the notes after the results.", "values": {"mean_charges_e": {"Y": 1.65, "Ga": -2.28, "Si": -2.31, "N": -2.0}, "charges_of_unlike_sites_e": {"Y1": 1.69, "Y2": 1.66, "Y3": 1.62}, "mean_basin_volumes_Å3": {"Y": 16.9, "Ga": 39.3, "Si": 39.5, "N": 14.9}}, "structure": {"cell": {"a": 6.485, "b": 15.331, "c": 6.483}, "sites": [["Y", "4c", 0, 0.0809, 0.25], ["Y", "4c", 0, 0.4195, 0.25], ["Y", "8d", 0.25, 0.25, 0], ["Ga", "4c", 0, 0.6132, 0.25], ["Si", "4c", 0, 0.8866, 0.25], ["N", "4c", 0, 0.2484, 0.25]], "relaxed_in": "r²SCAN", "starting_structure": "a calculated one from the Alexandria database"}, "ground_state": {"method": "r²SCAN", "program": "our DFT code", "energy_above_hull_meV_per_atom": 78, "magnetic_order": "none"}, "notes_on_the_results": {"notes": ["The remaining notes are on the crystal's structure and ground state.", "The ground state's bands, in r²SCAN, touch or overlap only slightly, and that functional can close a real gap."]}, "run_times": {"this_property": ["Our DFT code, r²SCAN single point with Bader charges (14 atoms, 288 k-points): 9 s on 16 vCPUs (AMD EPYC)."]}}